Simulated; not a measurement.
{"formula": "CdZnSe2", "space_group": "P3m1", "property": "phonon spectrum", "method": {"name": "harmonic phonons by finite displacements in r²SCAN+rVV10", "program": "The DFT code for the forces and phonopy 4.13 for the interpolation, with our own scripts for the force constants and sums", "known_error": "In our tests of r²SCAN on insulators without moments, the highest optical frequency at Γ, without any longitudinal shift, was typically 1.3% from the measured one (91 crystals) and the entropy at 298 K 1.2% (62), with nine in ten within about 6 and 4%, but one soft polar mode was 30% too low."}, "notes": ["The force constants are from frozen waves at 8 distinct wavevectors, on a superlattice that is at least 13 Å across.", "The LO–TO splitting is from Born charges and ε∞ found by perturbation theory with r²SCAN.", "The optical frequencies at Γ are without the shift of the longitudinal modes.", "The sums over the modes are given whether or not the crystal survives to each temperature, and leave out anharmonicity and thermal expansion.", "An instability between the calculated wavevectors could be missed, as could a weak one to a uniform strain.", "The Debye temperature is that of a Debye spectrum with the same mean frequency, and can lie far from the usual one, which rests on the sound waves.", "The dispersion's lines are in the reciprocal axes of the conventional cell, and run from Γ up to the wave that doubles the primitive cell. A point with * is interpolated, which is least sure for the lowest branches, and can make a real mode imaginary. At ζ = 0 the longitudinal modes have their shift for that direction.", "The remaining notes are on the crystal's structure and ground state.", "The gap in r²SCAN+rVV10 is typically 20 to 30% too narrow, by our tests."], "values": {"has_imaginary_modes": false, "highest_frequency_cm-1": 240, "optical_frequencies_at_gamma_cm-1": [40, 40, 151, 182, 182, 183, 183, 186, 213], "highest_longitudinal_frequency_at_gamma_cm-1": 240, "frequencies_at_zone_boundary_cm-1": {"A": [29, 29, 38, 38, 95, 107, 181, 181, 183, 183, 210, 237], "M": [29, 58, 61, 71, 134, 158, 179, 182, 189, 195, 206, 215], "L": [35, 43, 57, 64, 147, 161, 182, 183, 193, 194, 203, 213]}, "dispersion_cm-1": {"(ζ, 0, 0)": {"ζ = 0": [0, 0, 0, 40, 40, 151, 182, 183, 183, 186, 213, 223], "ζ = 1/8*": [18, 20, 43, 44, 59, 147, 181, 182, 185, 193, 212, 221], "ζ = 1/4": [28, 39, 55, 65, 92, 147, 178, 181, 189, 200, 210, 217], "ζ = 3/8*": [30, 53, 61, 70, 121, 155, 175, 181, 193, 198, 207, 215], "ζ = 1/2": [29, 58, 61, 71, 134, 158, 179, 182, 189, 195, 206, 215]}, "(ζ, ζ, 0)": {"ζ = 0": [0, 0, 0, 40, 40, 151, 182, 183, 183, 186, 213, 223], "ζ = 1/6*": [41, 43, 62, 69, 97, 148, 176, 184, 193, 199, 211, 213], "ζ = 1/4": [50, 57, 70, 80, 123, 152, 170, 185, 195, 201, 209, 211], "ζ = 1/3*": [54, 61, 73, 82, 136, 146, 174, 181, 194, 206, 209, 209], "ζ = 1/2": [29, 58, 61, 71, 134, 158, 179, 182, 189, 195, 206, 215]}, "(0, 0, ζ)": {"ζ = 0": [0, 0, 0, 40, 40, 152, 182, 182, 183, 183, 200, 240], "ζ = 1/8*": [10, 10, 27, 40, 40, 148, 182, 182, 183, 183, 202, 240], "ζ = 1/4*": [19, 19, 40, 40, 54, 137, 182, 182, 183, 183, 206, 239], "ζ = 3/8*": [26, 26, 39, 39, 78, 122, 182, 182, 183, 183, 209, 237], "ζ = 1/2": [29, 29, 38, 38, 95, 107, 181, 181, 183, 183, 210, 237]}}, "density_of_states": {"bin_width_cm-1": 20, "percent_of_modes": [0, 6, 16, 11, 2, 2, 5, 7, 4, 28, 16, 2]}, "mean_frequency_cm-1": 137, "mean_frequency_by_element_cm-1": {"Cd": 105, "Zn": 136, "Se": 154}, "debye_temperature_of_the_mean_frequency_K": 264, "widest_gap_cm-1": 9, "branch_groups": [{"branches": 6, "range_cm-1": [0, 161], "kinetic_energy_percent": {"Cd": 36, "Se": 35, "Zn": 29}}, {"branches": 6, "range_cm-1": [170, 240], "kinetic_energy_percent": {"Se": 65, "Zn": 21, "Cd": 14}}], "zero_point_energy_meV_per_atom": 25.6, "vibrational_free_energy_meV_per_atom": {"50 K": 24, "100 K": 18, "200 K": -7, "298 K": -43, "600 K": -197, "1000 K": -461}, "vibrational_entropy_J_per_K_mol_atoms": {"50 K": 6.8, "100 K": 16.3, "200 K": 30.6, "298 K": 39.9, "600 K": 56.9, "1000 K": 69.6}, "isochoric_heat_capacity_J_per_K_mol_atoms": {"50 K": 9.8, "100 K": 17.7, "200 K": 22.7, "298 K": 23.9, "600 K": 24.7, "1000 K": 24.8}, "isochoric_specific_heat_at_298_K_J_per_g_K": 0.284, "mean_on_site_force_constant_N_per_m": {"Cd": 103, "Zn": 85, "Se": 129}, "rms_displacement_along_one_axis_at_298_K_Å": {"Cd": 0.142, "Zn": 0.125, "Se": 0.116}, "rms_displacement_along_one_axis_at_0_K_Å": {"Cd": 0.047, "Zn": 0.05, "Se": 0.044}, "rms_displacement_by_axis_at_298_K_Å": {"Cd": {"c": 0.132, "perpendicular to c": 0.147}, "Zn": {"c": 0.123, "perpendicular to c": 0.125}, "Se": {"c": 0.11, "perpendicular to c": 0.119}}}, "structure": {"cell": {"a": 4.13, "c": 6.857}, "sites": [["Cd", "1a", 0, 0, 0], ["Zn", "1b", "1/3", "2/3", 0.492], ["Se", "1a", 0, 0, 0.3836], ["Se", "1b", "1/3", "2/3", 0.8476]], "relaxed_in": "r²SCAN+rVV10", "starting_structure": "a calculated one from the Open Quantum Materials Database"}, "ground_state": {"method": "r²SCAN+rVV10", "program": "dft", "energy_above_hull_meV_per_atom": 29, "magnetic_order": "none"}, "notes_on_the_results": {"notes": ["The zone's boundary is listed only where a wave doubles the cell. The softest mode there has 47% of its kinetic energy on Cd, 41% on Se and 12% on Zn, and moves the atoms mostly perpendicular to c.", "The remaining notes are on the crystal's structure and ground state.", "Another structure of this formula, one built by analogy in space group I-42d, lies 25 meV per atom below the crystal."]}, "run_times": {"this_property": ["r²SCAN+rVV10 single point, 9 runs (4 atoms, 288 k-points): 15 to 27 s each on 4 vCPUs (AMD EPYC), summing to 3.4 min.", "r²SCAN+rVV10 single point, 48 runs: from 11 s (8 atoms, 144 k-points) to 31 s (16 atoms, 72 k-points) on 16 vCPUs (AMD EPYC), summing to 15 min.", "r²SCAN DFPT permittivity and Born charges with their ground state (4 atoms, 288 k-points, 1,125-point k-mesh for the density and further k-points of its own for the field's response): 1.7 min on 4 vCPUs (AMD EPYC).", "phonopy, phonon spectrum and thermal properties from given force constants (4 atoms): 3 s on 4 vCPUs (AMD EPYC).", "phonopy, phonon density of states from given force constants (4 atoms): 2 s on 4 vCPUs (AMD EPYC).", "phonopy, phonon dispersion from given force constants (4 atoms): 2 s on 4 vCPUs (AMD EPYC).", "Together these used 4.5 vCPU-hours."]}}